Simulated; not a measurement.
{"formula": "La2Bi4O9", "space_group": "C2", "property": "effective masses", "method": {"name": "r²SCAN without spin–orbit coupling or phonons, as the bare bands' conductivity masses, averaged over each edge's carriers at 300 K", "program": "The DFT code and BoltzTraP2 26.3.1", "known_error": "In our tests against HSE06 with spin–orbit coupling, r²SCAN's mean masses were 8% off for the electrons of 12 semiconductors and 13% off for the holes of nine, which were mostly too light."}, "notes": ["A carrier's mass is the harmonic mean over directions.", "The distance to the next band is the least at one k-point, among the states within 0.1 eV of the edge.", "Spin–orbit coupling on its heavy atoms can change the masses markedly.", "Values are capped at 50 mₑ. A heavier mass is only rough, and the interpolation's noise can make it far too light.", "Coordinates of k are in the reciprocal axes of the conventional cell.", "The remaining notes are on the crystal's structure and ground state.", "The gap in r²SCAN is typically 20 to 30% too narrow, by our tests."], "values": {"electron_mass_mₑ": 1.4, "electron_masses_by_direction_mₑ": {"along b": 0.81, "along c": 1.1, "normal to the bc plane": 30}, "electron_density_of_states_mass_mₑ": 2.8, "effective_density_of_conduction_states_at_300_K_per_cm3": 1.2e+20, "conduction_bottom_at": "zone-boundary point k = (0.5, 0.5, −0.5)", "distance_to_the_next_conduction_band_eV": 0.75, "hole_mass_mₑ": 2.3, "hole_masses_by_direction_mₑ": {"along b": 0.88, "along c": 6.2, "normal to the bc plane": "over 50"}, "hole_density_of_states_mass_mₑ": 4.7, "effective_density_of_valence_states_at_300_K_per_cm3": 2.5e+20, "valence_top_at": "zone-boundary point k = (0.5, 0.5, 0)", "distance_to_the_next_valence_band_eV": 0.31}, "structure": {"cell": {"a": 18.259, "b": 4.041, "c": 6.92, "beta": 97.52}, "sites": [["La", "4c", 0.2437, 0, 0.751], ["Bi", "4c", 0.0774, 0.5328, 0.8745], ["Bi", "4c", 0.0857, 0.997, 0.347], ["O", "2a", 0, 0.9271, 0], ["O", "4c", 0.1024, 0.9452, 0.6813], ["O", "4c", 0.1066, 0.5106, 0.2102], ["O", "4c", 0.1959, 0.4992, 0.9106], ["O", "4c", 0.2016, 0.0071, 0.3874]], "relaxed_in": "r²SCAN", "starting_structure": "a calculated one from the Alexandria database"}, "ground_state": {"method": "r²SCAN", "program": "dft", "energy_above_hull_meV_per_atom": 58, "magnetic_order": "none"}, "notes_on_the_results": {"notes": ["Holes, whose edge lies at the zone-boundary point k = (0.5, 0.5, 0): 0.88 mₑ along b, 6.19 along c and 410 normal to the bc plane, with a harmonic mean of 2.32. Their density-of-states mass, with all bands and valleys, is 4.65 mₑ. At the edge's own wavevector, the next band lies 0.56 eV lower. Among the states within 0.1 eV of the edge, that vertical distance falls to about 0.31 eV."]}, "run_times": {"this_property": ["r²SCAN single point with band energies, 5 runs (15 atoms, 36 k-points): from 12 s (bands at 58 k-points) to 35 s (bands at 320 k-points) on 16 vCPUs, summing to 2.1 min.", "r²SCAN single point with band energies (15 atoms, 36 k-points, bands at 2 k-points): 12 s on 4 vCPUs (AMD EPYC).", "BoltzTraP2, band interpolation and Boltzmann transport (15 atoms, 3 bands, 578 irreducible k-points): 4 s on 4 vCPUs (AMD EPYC).", "Together these used 35 vCPU-minutes."]}}